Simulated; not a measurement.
{"formula": "V2O3(SeO4)2", "space_group": "C2/c", "property": "point defect", "of": {"defect": "interstitial O"}, "method": {"name": "DD-RSH-CAM supercell at one k-point, with the atoms held where r²SCAN left them after a search in PBEsol, and corrected for its size", "program": "VASP 6.6.1, with our DFT code for the band gap and the permittivities, and pydefect 0.10.1 for the correction"}, "notes": ["Charges from +2 to −2 were calculated, in a supercell of 90 atoms whose images lie 9.8 Å apart. There, at one mean-value k-point, away from Γ, VASP relaxed 20 defect structures with PBEsol, and then, with r²SCAN, the best at each charge that the defect held. A relaxation stops, often at its first step in the second functional, once it is predicted to gain under 4 meV more in the first or 8 meV in the second, and that gain is counted. One that runs out of steps may have up to 50 meV left. The size correction (after Kumagai and Oba) uses a static permittivity of 7.6 to 17.9 by axis.", "Each charge's spin was chosen at a k-point that splits degenerate levels, and in PBEsol unless another came close there, so a higher one may be the true one. Only its likeliest places were calculated, so a lower one may have been missed. Only the nearest neighbours are listed, so longer bonds may be left out.", "The remaining notes are on the crystal's structure and ground state.", "In our tests on thirteen oxides of pentavalent V, the gap in r²SCAN was from 13% narrower than the measured one to 30% wider, and more often wider."], "caution": "Some of these results are doubtful; see the notes after them.", "values": {"host_band_gap_eV": 5.45, "stable_charges": null, "transition_levels": [{"charges": "+2/0", "above_valence_band_eV": 2.87, "below_conduction_band_eV": 2.57}, {"charges": "0/-1", "above_valence_band_eV": null, "below_conduction_band_eV": null}]}, "structure": {"cell": {"a": 15.398, "b": 5.567, "c": 9.815, "beta": 111.54}, "sites": [["V", "8f", 0.1214, 0.0863, 0.2933], ["Se", "8f", 0.1467, 0.3647, 0.5995], ["O", "4e", 0, 0.1123, 0.25], ["O", "8f", 0.0909, 0.4059, 0.1254], ["O", "8f", 0.0956, 0.1095, 0.6181], ["O", "8f", 0.1474, 0.3634, 0.4306], ["O", "8f", 0.1514, 0.1157, 0.9113], ["O", "8f", 0.2445, 0.151, 0.2805]], "relaxed_in": "r²SCAN", "starting_structure": "a calculated one from the Materials Project"}, "ground_state": {"method": "r²SCAN", "program": "our DFT code", "energy_above_hull_meV_per_atom": 28, "magnetic_order": "none"}, "notes_on_the_results": {"notes": ["VASP then ran DD-RSH-CAM on five of the defect's structures and on the perfect cell, with the atoms held. Those are the states that were stable in r²SCAN or might become so, and the hybrid hasn't tested any other charge. The valence-band top is the perfect cell's highest level, moved by r²SCAN's step from its k-point to the true top, and the gap of 5.4 eV is DD-RSH-CAM's by our DFT code. DD-RSH-CAM's share of exact exchange falls from 100% at short range to 24% at long range, which is the inverse of the crystal's electronic permittivity, and is half way between at 0.4 Å. Where a band edge is made of d levels whose shell isn't full, DD-RSH-CAM's gap can be far too wide: by 1 to 3 eV in the monoxides from MnO to NiO (Liu et al., 2020, J. Phys.: Condens. Matter 32, 015502). In our tests it is 0.7 eV too wide in TiO₂, whose shell is empty, and in LiCoO₂, whose cobalt has no moment, it is 6.5 eV where HSE06 gives 4.2.", "The study in r²SCAN has these doubts. At a charge of −1, but for the move of the conduction-band bottom to HSE06's, electrons are bound hardly more deeply than in the perfect crystal, if at all, and may lie on the host. So that charge isn't counted. Whether a charge more negative than 0 is stable isn't known, since that turns on an energy that this method can't give. The hybrid ran only on its structures, so a level beside a charge of −1 isn't settled here either.", "As the Fermi level rises through the gap, the defect's charge seems to go from +2 to 0, then −1. (+2/0) lies 2.87 eV above the valence-band top and 2.57 eV below the conduction-band bottom. It takes more than one electron at once, but there the charge +1 lies 0.00 eV higher, so near that a negative U isn't shown. (0/−1) isn't settled, and came out 3.60 eV above the valence-band top and 1.84 eV below the conduction-band bottom.", "Counting from the valence-band top, the study from r²SCAN's energies, in HSE06's gap of 3.7 eV, has (+2/+1) at 1.82 eV; (+1/0) at 1.86 eV; (0/−1) at 3.50 eV. That puts (+2/+1) 1.92 eV, (+1/0) 1.87 eV and (0/−1) 0.24 eV below HSE06's conduction-band bottom. Not all of that study's levels are settled.", "At a charge of −1, with one unpaired electron and 55% of the atoms' spin on two V, it has 1 O at 1.39 Å. At a charge of 0, with two unpaired electrons and 93% of the atoms' spin on two O, it has 1 O at 1.21 Å, and one O atom has moved 1.4 Å towards it. At a charge of +2, with two unpaired electrons and 96% of the atoms' spin on two O, it has 1 O at 1.22 Å.", "At a charge of +1, DD-RSH-CAM leaves a force of 6.3 eV/Å, net of any in the perfect cell, on an atom of a localised state that misses being stable by 0.00 eV, so that state might gain up to some tenths of an eV by relaxing."], "on_the_method": {"known_error": "This sort of defect wasn't checked systematically, but donors' levels deeper than 0.1 eV were 0.4 eV from measured ones on average, and anion vacancies' 0.2 eV."}}, "run_times": {"this_property": ["Our DFT code, r²SCAN DFPT permittivity and Born charges with their ground state (30 atoms, 36 k-points, further k-points of its own for the field's response): 69 s on 4 vCPUs (Intel Xeon 6975P-C).", "Our DFT code, RPA@r²SCAN dielectric matrix at one q-point with its ground state (30 atoms, 3 k-points, 1,632 empty bands, 150 eV screening cutoff): 61 s on 16 vCPUs (AMD EPYC).", "Our DFT code, DD-RSH-CAM single point (30 atoms, 30 k-points): 3.5 min on 16 vCPUs (AMD EPYC).", "Our DFT code, DD-RSH-CAM's screened stand-in single point with band energies (30 atoms, 30 k-points, bands at 2 k-points): 4.2 min on 16 vCPUs (AMD EPYC).", "Our DFT code, r²SCAN single point (30 atoms, 30 k-points): 16 s on 4 vCPUs (Intel Xeon Platinum 8488C).", "Our DFT code, HSE06 single point with band energies (30 atoms, 30 k-points, bands at 2 k-points): 4.3 min on 16 vCPUs (AMD EPYC).", "Our DFT code, r²SCAN single point with band energies (30 atoms, 60 k-points, bands at 4 k-points): 10 s on 16 vCPUs (AMD EPYC).", "Our DFT code, r²SCAN DFPT Γ-point phonons, permittivity and Born charges with their ground state (30 atoms, 36 k-points, further k-points of its own for the field's response): 6 s on one H100 GPU.", "pydefect, finite-size charge corrections, 21 runs: 2 to 4 s each on 4 vCPUs, summing to 57 s.", "Its runs, timed or not, include those on the perfect crystal, and the semilocal search for the defect's structures."]}}